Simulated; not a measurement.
{"formula": "CdSiP2", "space_group": "I-42d", "property": "Raman spectrum", "method": {"name": "harmonic modes at Γ, from force constants, Born charges and Raman tensors by perturbation theory in r²SCAN, with Placzek's formula for a powder's areas at 532 nm and 300 K, off resonance", "program": "The DFT code, with our own scripts for the modes, their symmetries and their areas", "known_error": "In our tests on 40 insulators, half of 110 measured Raman lines were met within 1.4%, and nine in ten within 7%."}, "notes": ["Strongest means of largest area. Widths aren't calculated, and a narrow line may stand taller.", "Stability away from Γ wasn't calculated.", "The remaining notes are on the crystal's structure and ground state.", "The gap in r²SCAN is typically 20 to 30% too narrow, by our tests."], "caution": "Some of these results are doubtful; see the notes after them.", "values": {"lines_allowed_by_symmetry": 13, "strongest_line_cm-1": null, "strongest_line_percent_of_area": null, "strongest_line_efficiency_1e-9_per_cm_per_sr": null, "total_efficiency_1e-9_per_cm_per_sr": null, "lines": [{"frequency_cm-1": 69, "symmetry": "E", "area_percent_of_strongest": null, "kinetic_energy_and_motion": "Cd 83%"}, {"frequency_cm-1": 88, "symmetry": "B1", "area_percent_of_strongest": null, "kinetic_energy_and_motion": "Cd 93%"}, {"frequency_cm-1": 110, "symmetry": "B2", "area_percent_of_strongest": null, "kinetic_energy_and_motion": "Cd 38%, Si 33%, P 29%"}, {"frequency_cm-1": 154, "symmetry": "E", "area_percent_of_strongest": null, "kinetic_energy_and_motion": "Cd 36%, P 34%, Si 30%"}, {"frequency_cm-1": 250, "symmetry": "E", "area_percent_of_strongest": null, "kinetic_energy_and_motion": "P 50%, Si 38%"}, {"frequency_cm-1": 279, "symmetry": "E", "area_percent_of_strongest": null, "kinetic_energy_and_motion": "P 86%"}, {"frequency_cm-1": 296, "symmetry": "B2", "area_percent_of_strongest": null, "kinetic_energy_and_motion": "P 85%"}, {"frequency_cm-1": 315, "symmetry": "B1", "area_percent_of_strongest": null, "kinetic_energy_and_motion": "P 62%, Si 31%"}, {"frequency_cm-1": 478, "symmetry": "B2", "area_percent_of_strongest": null, "kinetic_energy_and_motion": "P 55%, Si 45%; stretches Si–P"}, {"frequency_cm-1": 478, "symmetry": "E", "area_percent_of_strongest": null, "kinetic_energy_and_motion": "Si 53%, P 47%; stretches Si–P"}], "other_lines_cm-1": [322, 442, 447], "optical_modes_by_where_symmetry_allows_them": {"Raman": "A1 + 3B1", "Raman and infrared": "3B2 + 6E", "neither Raman nor infrared": "2A2"}, "mean_electronic_permittivity": 9.61}, "structure": {"cell": {"a": 5.696, "c": 10.476}, "sites": [["Cd", "4a", 0, 0, 0], ["Si", "4b", 0, 0, 0.5], ["P", "8d", 0.2963, 0.25, 0.125]], "relaxed_in": "r²SCAN", "starting_structure": "a calculated one from the Open Quantum Materials Database"}, "ground_state": {"method": "r²SCAN", "program": "dft", "energy_above_hull_meV_per_atom": 0, "magnetic_order": "none"}, "notes_on_the_results": {"notes": ["Of the 13 lines, 10 are described in full.", "The program's own bound on the numerical error of the Raman tensors, in r²SCAN, stayed over a quarter of their largest entry on the meshes that were tried. That happens where the bands are light and the gap is narrow, and here the gap on the k-mesh is about 1.6 eV. So the lines' areas are unsettled, and nothing that rests on them counts as a value.", "By the unsettled areas, the line of largest area, at 88 cm⁻¹ and of symmetry B1, has an efficiency of 230 × 10⁻⁹ per cm and steradian, and 21% of the area of all the transverse lines. Together, they have 1119 in the same unit.", "The line at 110 cm⁻¹ is 97% as strong as the strongest, so a small error could make them change places.", "The Raman tensors hadn't settled with the k-points and the real-space grids. The DFT code bounds their error by 188% of the largest entry, and a strength goes as their square.", "With a least direct gap of only 1.60 eV in r²SCAN, the Raman strengths are rough, and in our test a gap of 1.2 eV gave ZnO the wrong strongest line. They grow fast as a gap narrows, so any error in the gap shows in them, and a laser of 2.33 eV that is near the real gap, or above it, gives other strengths, by resonance.", "Polar modes are given at their transverse frequencies, with only the Raman area that is scattered near those. Their longitudinal and oblique waves scatter at other frequencies, up to 503 cm⁻¹, and are left out of the lines, the total and the shares."]}, "run_times": {"this_property": ["r²SCAN DFPT Γ-point phonons, permittivity and Born charges with their ground state (8 atoms, 5×5×5 k-mesh, 6×6×6 k-mesh for the field's response in a reduced basis): 1.7 min on 16 vCPUs (Intel Xeon).", "r²SCAN DFPT Raman tensors and χ⁽²⁾ with their ground state, 2 runs (8 atoms, 6×6×6 k-mesh for the field's response in a reduced basis): 4.4 min (4×4×4 k-mesh) and 5.6 min (6×6×6 k-mesh) on 16 vCPUs (Intel Xeon).", "Together these used 3.1 vCPU-hours."]}}